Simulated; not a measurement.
{"formula": "Ba3Lu4O9", "space_group": "R3", "property": "core-level shift in X-ray photoemission", "of": {"line": "Ba 3d", "reference": "barium, in space group 229"}, "method": {"name": "r²SCAN without spin–orbit coupling, with a core electron taken out of one atom in a supercell of 64 atoms, and the valence electrons relaxed (ΔSCF). Our own script subtracts the reference crystal's result", "program": "VASP 6.6.1, with our DFT code and pydefect 0.10.1 for a charged supercell's images", "known_error": "In our tests on 16 lines of oxides with a gap, 11 shifts were 0.4 to 1.5 eV above the measured ones, by 1.1 on average, and the others, which were Ti's and those of the narrow-gap Bi₂O₂Se, were up to 0.8 below them."}, "notes": ["The hole leaves the supercell charged. The screening part includes a correction of +0.51 eV for its periodic images, with the electrons' permittivity of 4.0 to 4.1 that our DFT code gives in r²SCAN.", "Counted from the valence band's top, as the known error's measurements of such crystals are too, a shift tells as much of that top as of the atom's charge. Counted from the Fermi level, as most spectra are, the line would lie higher by up to that top's real distance from the conduction band. The top is r²SCAN's, whose error differs between kinds of state, so a small shift between two crystals with unlike tops may be the functional's.", "The f states of Lu are treated as ordinary bands, without spin–orbit coupling or a correction for their correlation. If they lie at the valence band's top, the energy, which is counted from there, is less sure than usual.", "The sites of Ba are numbered as the structure lists them, and a value without a site is the mean over its atoms.", "A positive shift is a higher binding energy than the reference's. The initial-state part is from the level's depth in the ground state, and the screening part is positive where the hole is screened less well than in the reference. Satellites, vibrations and surfaces are left out.", "The level's depth is from the crystal's own cell, and the screening part from two runs of the supercell with the same settings, with the hole and without. There the hole's atom is a species of its own, and the others may have softer PAW files.", "The reference was calculated at its measured structure.", "The remaining notes are on the crystal's structure and ground state.", "The gap in r²SCAN is typically 20 to 30% too narrow, by our tests."], "structure": {"cell": {"a": 5.999, "c": 24.866}, "sites": [["Ba", "3a", 0, 0, 0], ["Ba", "3a", 0, 0, 0.1617], ["Ba", "3a", 0, 0, 0.5829], ["Lu", "3a", 0, 0, 0.2987], ["Lu", "3a", 0, 0, 0.4233], ["Lu", "3a", 0, 0, 0.7373], ["Lu", "3a", 0, 0, 0.8623], ["O", "9b", 0.0009, 0.5412, 0.5808], ["O", "9b", 0.0137, 0.443, 0.0247], ["O", "9b", 0.1134, 0.7646, 0.4683]], "relaxed_in": "r²SCAN", "starting_structure": "a calculated one from the Materials Project"}, "values": {"binding_energy_from_the_valence_band_top_eV": 778.62, "binding_energy_shift_eV": -1.88, "initial_state_part_eV": -3.64, "screening_part_eV": 1.76, "binding_energy_from_the_valence_band_top_by_site_eV": {"Ba1": 778.26, "Ba2": 778.42, "Ba3": 779.17}, "binding_energy_shift_by_site_eV": {"Ba1": -2.24, "Ba2": -2.08, "Ba3": -1.33}, "initial_state_part_by_site_eV": {"Ba1": -3.99, "Ba2": -3.82, "Ba3": -3.12}, "screening_part_by_site_eV": {"Ba1": 1.75, "Ba2": 1.74, "Ba3": 1.79}, "counted_from": "the valence band's top", "reference_counted_from": "the Fermi level"}, "ground_state": {"method": "r²SCAN", "program": "our DFT code", "energy_above_hull_meV_per_atom": 0, "magnetic_order": "none"}, "run_times": {"this_property": ["Our DFT code, r²SCAN DFPT permittivity and Born charges with their ground state (16 atoms, 49 k-points, 49-point k-mesh for the density and further k-points of its own for the field's response): 20 s on 16 vCPUs (AMD EPYC).", "pydefect, image-charge correction: 2 s on 4 vCPUs (Intel Xeon).", "Its runs, timed or not, include those on its reference."]}}